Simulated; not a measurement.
{"formula": "Ba3LaY2Te6", "space_group": "C2/m", "property": "relaxed structure and formation energy", "method": {"name": "r²SCAN+rVV10", "program": "dft"}, "notes": ["A learned potential took the relaxation's first steps, and DFT finished it. No distortion of lower symmetry was looked for, except any that an order of spins or orbitals brings, so the crystal may be unstable against one.", "The values with spin–orbit coupling rest on a further run, with no atom moved. All the others leave it out.", "The hull is built from a list of measured and predicted phases of these elements, in the same method. Most of those were relaxed by a learned potential and then loosely by DFT, which in a few left the potential's cell as it was.", "In our tests the cohesive energies of 22 transition metals missed by 0.4 eV per atom on average, and a compound carries its elements' errors in proportion.", "The states at the Fermi level are averaged over about 0.1 eV.", "A label such as Ba1 counts that element's sites, in the structure's order.", "The formation energy is relative to bcc Ba, double hcp La, hcp Y (ferromagnetic in r²SCAN+rVV10, unlike the real metal; the moments lower that metal by about 40 meV per Y atom) and trigonal Te.", "Our list of phases has no other structure of this formula, so none was compared."], "structure": {"cell": {"a": 7.968, "b": 13.794, "c": 8.242, "beta": 108.83}, "sites": [["Ba", "2a", 0, 0, 0], ["Ba", "4g", 0, 0.3376, 0], ["La", "2d", 0, 0.5, 0.5], ["Y", "4h", 0, 0.1679, 0.5], ["Te", "4i", 0.2286, 0, 0.7181], ["Te", "8j", 0.2462, 0.3282, 0.7224]], "relaxed_in": "r²SCAN+rVV10", "before_relaxation": {"source": "a calculated one from the Alexandria database", "space_group": "C2/m", "cell": {"a": 8.031, "b": 13.894, "c": 8.299, "beta": 108.84}, "sites": [["Ba", "2a", 0, 0, 0], ["Ba", "4g", 0, 0.3371, 0], ["La", "2d", 0, 0.5, 0.5], ["Y", "4h", 0, 0.1675, 0.5], ["Te", "4i", 0.2291, 0, 0.7171], ["Te", "8j", 0.2452, 0.3285, 0.7207]]}}, "values": {"formation_energy_eV_per_atom": -1.86, "energy_above_hull_meV_per_atom": 30, "cohesive_energy_eV_per_atom": 4.74, "band_gap_eV": 0.0, "states_at_fermi_level_per_eV_per_atom": 0.48, "unenhanced_sommerfeld_coefficient_mJ_per_K2_per_mol_of_atoms": 1.14, "density_g_per_cm3": 5.79, "volume_Å3_per_atom": 35.72, "magnetic_order": "none", "formation_energy_with_spin_orbit_eV_per_atom": -1.852, "band_gap_with_spin_orbit_eV": 0.0, "states_at_fermi_level_with_spin_orbit_per_eV_per_atom": 0.48, "dimensions_of_bonding": 3, "is_polar": false, "nearest_neighbours_Å": {"Y–Te": 3.13, "La–Te": 3.23, "Ba–Te": 3.38}, "neighbours": {"Ba1": "6 Te (2 at 3.38 and 4 at 3.46 Å) [BaTe₆ octahedron, angles 83 to 97°]", "Ba2": "6 Te (2 at 3.40, 2 at 3.44 and 2 at 3.46 Å) [BaTe₆ octahedron, angles 83 to 99°]", "La": "6 Te (2 at 3.23 and 4 at 3.24 Å) [LaTe₆ octahedron, angles 86 to 94°]", "Y": "6 Te (4 at 3.13 and 2 at 3.14 Å) [YTe₆ octahedron, angles 85 to 93°]", "Te1": "2 Y at 3.13 Å, 1 La at 3.23 Å and 3 Ba (1 at 3.38 and 2 at 3.44 Å)", "Te2": "2 Y at 3.13 and 3.14 Å, 1 La at 3.24 Å and 3 Ba (1 at 3.40 and 2 at 3.46 Å)"}, "lowest_mixture_of_other_formulas": [{"formula": "BaTe", "space_group": "Fm-3m", "share_of_atoms": 0.5, "formation_energy_eV_per_atom": -2.114, "structure_is_from": "the Materials Project"}, {"formula": "YTe", "space_group": "P6_3/mmc", "share_of_atoms": 0.333, "formation_energy_eV_per_atom": -1.578, "structure_is_by_analogy": true}, {"formula": "LaTe", "space_group": "Fm-3m", "share_of_atoms": 0.167, "formation_energy_eV_per_atom": -1.842, "structure_is_from": "the Materials Project"}], "energy_above_that_mixture_meV_per_atom": 30}, "notes_on_the_results": {"notes": ["Through its 6 Te, each Ba shares edges with 6 Ba, 2 La and 4 Y, and corners with 2 La and 4 Y. Through its 6 Te, La shares edges with 6 Ba and 6 Y, and corners with 6 Ba. Through its 6 Te, Y shares edges with 6 Ba, 3 La and 3 Y, and corners with 6 Ba.", "The YTe in the mixture lies 35 meV per atom below a measured form, which is in space group Fm-3m (COD 9008769).", "No lower state came from starting with parallel spins."], "on_the_method": {"known_error": "On compounds with a large volume per atom in our tests, it missed measured formation enthalpies by 0.06 eV per atom and volumes by 1.7% on average. Its competing phases and elements may have used any of our builds. Put on one zero, their energies agreed within 0.13 meV per atom in nine of ten, but about one magnetic run in fifty ended in another state."}}, "run_times": {"relaxation_and_ground_state": ["The learned potential PET-MAD, first guess at the structure, which DFT may not use (12 atoms): 17 s on 4 vCPUs (AMD EPYC).", "r²SCAN+rVV10 single point (12 atoms, 3×3×3 k-mesh, spin-polarised): 30 s on 4 vCPUs (AMD EPYC).", "r²SCAN+rVV10 single point, 3 runs (12 atoms, 100 k-points, light settings): from 8 s to 14 s (spin-polarised) on 16 vCPUs (AMD EPYC), summing to 36 s.", "r²SCAN+rVV10 relaxation, 2 runs (12 atoms): 18 s (240 k-points, 4 steps) and 20 s (100 k-points, 5 steps) on 16 vCPUs (AMD EPYC).", "r²SCAN+rVV10 single point with band energies (12 atoms, 5×5×5 k-mesh, bands at 196 k-points): 24 s on 16 vCPUs (AMD EPYC).", "r²SCAN+rVV10 single point with density of states (12 atoms, 45 k-points, 360-point k-mesh for the density of states): 13 s on 16 vCPUs (AMD EPYC).", "r²SCAN+rVV10+SOC single point with density of states (12 atoms, 45 k-points, 360-point k-mesh for the density of states): 75 s on 16 vCPUs (AMD EPYC).", "Together these used 53 vCPU-minutes."]}}